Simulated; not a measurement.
{"formula": "CaLaTiO4", "space_group": "Aem2", "property": "Bader charges", "method": {"name": "r²SCAN+U (U = 1.4 eV on Ti), with Bader's analysis of the density", "program": "our DFT code", "known_error": "In our tests on over 100 crystals, our DFT code's and VASP's mean charges of an element differed by 0.01 e in the median, and by about 0.3 e at most, in perchlorates, where our DFT code's match a calculation with all the electrons."}, "notes": ["A Bader charge is not an oxidation state: in a salt it's usually smaller, and in an alloy it also counts how the atoms share the space.", "Our own script averages the atoms' charges, and gives any maximum of the density on a bond between two like atoms of a non-metal or metalloid to those atoms.", "The remaining notes are on the crystal's structure and ground state.", "r²SCAN+U can choose the wrong magnetic order, or give one to a crystal that really has none.", "A U can give moments to a compound with one d electron that really has none, as it does the metal SrVO₃, and VO₂, whose ions really pair.", "With a U, an order of the d orbitals can distort a crystal far more than it really does."], "caution": "The crystal's structure or ground state is in some doubt; see the notes after the results.", "structure": {"cell": {"a": 5.577, "b": 5.606, "c": 12.089}, "sites": [["Ca", "4c", 0.2267, 0.25, 0], ["La", "4c", 0.2657, 0.25, 0.2859], ["Ti", "4c", 0.2523, 0.25, 0.6361], ["O", "4a", 0, 0, 0.1609], ["O", "4b", 0.5, 0, 0.1214], ["O", "4c", 0.1869, 0.25, 0.4692], ["O", "4c", 0.3046, 0.25, 0.8144]], "relaxed_in": "r²SCAN+U (U = 1.4 eV on Ti)", "starting_structure": "a calculated one from the Alexandria database"}, "values": {"mean_charges_e": {"Ca": 1.58, "La": 2.07, "Ti": 2.03, "O": -1.42}, "mean_basin_volumes_Å3": {"Ca": 12.3, "La": 18.6, "Ti": 7.6, "O": 14.0}}, "ground_state": {"method": "r²SCAN+U", "program": "our DFT code", "energy_above_hull_meV_per_atom": 77, "magnetic_order": "antiferromagnetic"}, "notes_on_the_results": {"notes": ["The remaining notes are on the crystal's structure and ground state.", "The crystal's relaxation began in space group I4mm with 7 atoms in the primitive cell, and didn't keep that symmetry.", "The pattern of the opposed spins is in doubt, since the order that was lowest in rougher runs seems to lack a change of structure by which the ground state gained.", "Against the structure on which the magnetic orders were first compared, the lowest one's relaxation strains the crystal by up to 2.9% and shifts atoms by up to 0.34 Å."]}, "run_times": {"this_property": ["Our DFT code, r²SCAN+U single point with Bader charges (28 atoms, 288 k-points, spin-polarised): 91 s on 16 vCPUs (AMD EPYC)."]}}